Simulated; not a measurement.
{"formula": "K2Sr3Mn2(P2O7)3", "space_group": "P2_1", "property": "electric field gradients and quadrupole couplings", "method": {"name": "r²SCAN+U (U = 1.7 eV on Mn)", "program": "dft", "known_error": "In our tests on 74 crystals, none a known magnet or with a U, 83 quadrupole couplings lay typically 10% from the measured ones, but small ones can be far off, and in four salts with nearly degenerate d orbitals Fe's Mössbauer splittings were mostly 1.6 to 3 times too large."}, "notes": ["The gradients are for atoms at rest. Vzz is the tensor's principal value of largest size. A coupling is the size of eQVzz/h, for the isotope's tabulated quadrupole moment Q (Stone, IAEA, INDC(NDS)-0833, 2021). A site's number counts its element's sites in the structure's order.", "The gradients are those of the magnetic state, whose order, uneven filling of the orbitals or slight distortion can give a site a gradient or an asymmetry that the structure's symmetry forbids. Where it makes a site's atoms differ, the largest is given. An NQR line leaves out the hyperfine field of that order, which would split it.", "The remaining notes are on the crystal's structure and ground state.", "In our tests on oxides of divalent Mn or Ni, the gap in r²SCAN with a U was mostly too narrow, by up to 1.8 eV.", "r²SCAN+U can choose the wrong magnetic order, or give one to a crystal that really has none."], "caution": "Some of these results are doubtful; see the notes after them.", "structure": {"cell": {"a": 13.263, "b": 5.347, "c": 13.775, "beta": 99.91}, "sites": [["K", "2a", 0.0579, -0.007, 0.4154], ["K", "2a", 0.0667, 0.5442, 0.8962], ["Sr", "2a", 0.253, 0.9939, 0.1471], ["Sr", "2a", 0.2791, 0.547, 0.6641], ["Sr", "2a", 0.4897, 0.5131, 0.2479], ["Mn", "2a", 0.2695, 0.5388, 0.3807], ["Mn", "2a", 0.2855, 0.0043, 0.873], ["P", "2a", 0.0915, 0.5491, 0.1884], ["P", "2a", 0.0926, 0.0525, 0.7075], ["P", "2a", 0.3084, 0.4991, 0.0199], ["P", "2a", 0.3097, 0.0483, 0.5287], ["P", "2a", 0.4219, 0.0409, 0.3691], ["P", "2a", 0.4417, 0.5002, 0.8773], ["O", "2a", 0.0275, 0.067, 0.7982], ["O", "2a", 0.0272, 0.9502, 0.6162], ["O", "2a", 0.0946, 0.6993, 0.0959], ["O", "2a", 0.1152, 0.2732, 0.184], ["O", "2a", 0.1284, 0.3201, 0.6986], ["O", "2a", 0.1554, 0.6828, 0.2775], ["O", "2a", 0.1811, 0.8782, 0.7524], ["O", "2a", 0.25, 0.2669, 0.9773], ["O", "2a", 0.2467, 0.277, 0.4894], ["O", "2a", 0.2555, 0.803, 0.4962], ["O", "2a", 0.2586, 0.7402, 0.9777], ["O", "2a", 0.3259, 0.4965, 0.1309], ["O", "2a", 0.3421, 0.0615, 0.6387], ["O", "2a", 0.3516, 0.2463, 0.3176], ["O", "2a", 0.3796, 0.7855, 0.3325], ["O", "2a", 0.3793, 0.2847, 0.823], ["O", "2a", 0.3947, 0.7452, 0.8329], ["O", "2a", 0.4155, 0.0561, 0.4844], ["O", "2a", 0.4224, 0.4882, 0.9895], ["O", "2a", 0.4462, 0.9777, 0.1252], ["O", "2a", 0.4686, 0.582, 0.6421]], "relaxed_in": "r²SCAN+U (U = 1.7 eV on Mn)", "starting_structure": "a measured one from the Crystallography Open Database"}, "values": {"sites": {"K1": {"Vzz_1e21_V_per_m2": 1.55, "asymmetry": 0.78, "isotope": "39K", "quadrupole_coupling_size_MHz": 2.26, "highest_NQR_line_MHz": 1.24}, "K2": {"Vzz_1e21_V_per_m2": -1.82, "asymmetry": 0.27, "isotope": "39K", "quadrupole_coupling_size_MHz": 2.65, "highest_NQR_line_MHz": 1.34}, "Sr1": {"Vzz_1e21_V_per_m2": 5.85, "asymmetry": 0.68, "isotope": "87Sr", "quadrupole_coupling_size_MHz": 43.1, "highest_NQR_line_MHz": 6.92}, "Sr2": {"Vzz_1e21_V_per_m2": -4.88, "asymmetry": 0.75, "isotope": "87Sr", "quadrupole_coupling_size_MHz": 36.0, "highest_NQR_line_MHz": 5.71}, "Sr3": {"Vzz_1e21_V_per_m2": -9.51, "asymmetry": 0.25, "isotope": "87Sr", "quadrupole_coupling_size_MHz": 70.1, "highest_NQR_line_MHz": 11.6}, "Mn1": {"Vzz_1e21_V_per_m2": -3.84, "asymmetry": 0.85, "Vzz_axis": "at 37° to its shortest bond (to O)", "isotope": "55Mn", "quadrupole_coupling_size_MHz": 30.6, "highest_NQR_line_MHz": 8.3}, "Mn2": {"Vzz_1e21_V_per_m2": 4.36, "asymmetry": 0.35, "Vzz_axis": "at 48° to its shortest bond (to O)", "isotope": "55Mn", "quadrupole_coupling_size_MHz": 34.8, "highest_NQR_line_MHz": 10.2}, "P1": {"Vzz_1e21_V_per_m2": 6.25, "asymmetry": 0.5}, "P2": {"Vzz_1e21_V_per_m2": 6.65, "asymmetry": 0.43}, "P3": {"Vzz_1e21_V_per_m2": 6.23, "asymmetry": 0.2}, "P4": {"Vzz_1e21_V_per_m2": 5.92, "asymmetry": 0.25}, "P5": {"Vzz_1e21_V_per_m2": 5.04, "asymmetry": 0.46}, "P6": {"Vzz_1e21_V_per_m2": 4.93, "asymmetry": 0.66}, "O1": {"Vzz_1e21_V_per_m2": 13.0, "asymmetry": 0.41, "isotope": "17O", "quadrupole_coupling_size_MHz": 8.05, "highest_NQR_line_MHz": 2.34}, "O2": {"Vzz_1e21_V_per_m2": 7.83, "asymmetry": 0.18, "isotope": "17O", "quadrupole_coupling_size_MHz": 4.85, "highest_NQR_line_MHz": 1.45}, "O3": {"Vzz_1e21_V_per_m2": 7.99, "asymmetry": 0.15, "isotope": "17O", "quadrupole_coupling_size_MHz": 4.95, "highest_NQR_line_MHz": 1.48}, "O4": {"Vzz_1e21_V_per_m2": 8.09, "asymmetry": 0.04, "isotope": "17O", "quadrupole_coupling_size_MHz": 5.01, "highest_NQR_line_MHz": 1.5}, "O5": {"Vzz_1e21_V_per_m2": 7.95, "asymmetry": 0.03, "isotope": "17O", "quadrupole_coupling_size_MHz": 4.92, "highest_NQR_line_MHz": 1.48}, "O6": {"Vzz_1e21_V_per_m2": 8.39, "asymmetry": 0.11, "isotope": "17O", "quadrupole_coupling_size_MHz": 5.19, "highest_NQR_line_MHz": 1.55}, "O7": {"Vzz_1e21_V_per_m2": 8.46, "asymmetry": 0.43, "isotope": "17O", "quadrupole_coupling_size_MHz": 5.24, "highest_NQR_line_MHz": 1.52}, "O8": {"Vzz_1e21_V_per_m2": 8.37, "asymmetry": 0.24, "isotope": "17O", "quadrupole_coupling_size_MHz": 5.18, "highest_NQR_line_MHz": 1.54}, "O9": {"Vzz_1e21_V_per_m2": 8.29, "asymmetry": 0.2, "isotope": "17O", "quadrupole_coupling_size_MHz": 5.13, "highest_NQR_line_MHz": 1.53}, "O10": {"Vzz_1e21_V_per_m2": 8.26, "asymmetry": 0.27, "isotope": "17O", "quadrupole_coupling_size_MHz": 5.11, "highest_NQR_line_MHz": 1.51}, "O11": {"Vzz_1e21_V_per_m2": 8.72, "asymmetry": 0.15, "isotope": "17O", "quadrupole_coupling_size_MHz": 5.4, "highest_NQR_line_MHz": 1.61}, "O12": {"Vzz_1e21_V_per_m2": 7.65, "asymmetry": 0.08, "isotope": "17O", "quadrupole_coupling_size_MHz": 4.73, "highest_NQR_line_MHz": 1.42}, "O13": {"Vzz_1e21_V_per_m2": 7.41, "asymmetry": 0.06, "isotope": "17O", "quadrupole_coupling_size_MHz": 4.59, "highest_NQR_line_MHz": 1.37}, "O14": {"Vzz_1e21_V_per_m2": 8.09, "asymmetry": 0.27, "isotope": "17O", "quadrupole_coupling_size_MHz": 5.01, "highest_NQR_line_MHz": 1.48}, "O15": {"Vzz_1e21_V_per_m2": 8.35, "asymmetry": 0.22, "isotope": "17O", "quadrupole_coupling_size_MHz": 5.17, "highest_NQR_line_MHz": 1.54}, "O16": {"Vzz_1e21_V_per_m2": 8.16, "asymmetry": 0.19, "isotope": "17O", "quadrupole_coupling_size_MHz": 5.05, "highest_NQR_line_MHz": 1.5}, "O17": {"Vzz_1e21_V_per_m2": 8.49, "asymmetry": 0.18, "isotope": "17O", "quadrupole_coupling_size_MHz": 5.26, "highest_NQR_line_MHz": 1.57}, "O18": {"Vzz_1e21_V_per_m2": 12.1, "asymmetry": 0.63, "isotope": "17O", "quadrupole_coupling_size_MHz": 7.52, "highest_NQR_line_MHz": 2.12}, "O19": {"Vzz_1e21_V_per_m2": 12.4, "asymmetry": 0.65, "isotope": "17O", "quadrupole_coupling_size_MHz": 7.65, "highest_NQR_line_MHz": 2.15}, "O20": {"Vzz_1e21_V_per_m2": 8.11, "asymmetry": 0.11, "isotope": "17O", "quadrupole_coupling_size_MHz": 5.02, "highest_NQR_line_MHz": 1.5}, "O21": {"Vzz_1e21_V_per_m2": 8.02, "asymmetry": 0.05, "isotope": "17O", "quadrupole_coupling_size_MHz": 4.97, "highest_NQR_line_MHz": 1.49}}}, "ground_state": {"method": "r²SCAN+U", "program": "dft", "energy_above_hull_meV_per_atom": 6, "magnetic_order": "antiferromagnetic"}, "notes_on_the_results": {"notes": ["By Löwdin's projections, Mn1's d orbitals hold 5.20 electrons, and dxy + dx²−y² − (dxz + dyz)/2 − dz² is −0.02, with z along the axis of Vzz; Mn2's d orbitals hold 5.21 electrons, and dxy + dx²−y² − (dxz + dyz)/2 − dz² is +0.03, with z along the axis of Vzz. These counts move charge from anions to cations, so they compare only between sites with like neighbours, and to about 0.03 electron. A positive imbalance makes Vzz more positive, but uneven p orbitals, which aren't counted, often outweigh it.", "Where the asymmetry is near 1, Vzz's sign and axis say little."]}, "run_times": {"this_property": ["r²SCAN+U single point with electric field gradients (136 atoms, 24 k-points, spin-polarised): 15 min on 32 vCPUs (AMD EPYC).", "r²SCAN+U single point (136 atoms, 24 k-points, spin-polarised): 18 min on 32 vCPUs (AMD EPYC).", "Together these used 18 vCPU-hours."]}}